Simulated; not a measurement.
{"step": "Ni(iPr-dad)2* + O* → Ni(CH3CH(CH3)NCHCHNC(CH3)CH3)(iPr-dad)* + OH*", "abbreviations": {"iPr-dad": "1,4-diisopropyl-1,4-diazabutadiene, C8H16N2"}, "face": "Ni(111)", "about": "Part of a network of reactions for the thermal atomic layer deposition of Ni on itself. The slab was cut from the crystal at rev-vdW-DF2's lattice (a = 3.497 Å), and is 6.1 Å thick, with its lowest 50% of atoms held. It's a magnet in rev-vdW-DF2, with up to 0.7 μB on an atom, and the learned potentials that proposed its structures take no spin. In rev-vdW-DF2's tests of this slab with Cl, CO and an adatom, a finer k-mesh than the energies' moved an energy of adsorption by up to 0.01 eV (0.8%), a wider cell (where the site was the same) by 0.007 eV (0.4%), and more held layers by 0.01 eV (0.6%), where the percentages are of those energies' mean size. r²SCAN+rVV10 makes the clean slab a stronger magnet than rev-vdW-DF2 does (0.81 μB an atom against 0.65), and can stand apart on it: counted from CH₄ and H₂, it puts a C atom 0.48 eV higher, against at most 0.13 on the pure metals without spin.", "method": "Plane-wave PAW DFT in our DFT code. rev-vdW-DF2 made the structures and vibrations, from starts that learned potentials proposed, and r²SCAN+rVV10, optB88-vdW and RPBE are single points on those structures. optB88-vdW is close kin to rev-vdW-DF2, so their agreement shows little, and RPBE has no dispersion, so it binds large fragments too weakly. A star marks what is adsorbed. Each fragment is alone in its cell on a clean face, where a film that grows is crowded and rough. Energies are electronic, with no zero-point energy unless they say so. The slab is Ni100, with its lowest 50 atoms held, in a cell of 1.32 nm² by 25 Å, with a dipole correction. Its k-mesh is 2×2 shifted for structures and 2×2 shifted for energies, which are extrapolated from a Gaussian smearing of 0.2 eV. Each energy had a search for lower electronic states. rev-vdW-DF2's also tested for a magnet, and the other methods have spin only where it found one. Wavenumbers are with the slab held still, so by the reduced mass the stretch of a bond to one of its atoms is too low, by up to about half where that atom is much the lighter. Reactants and products are each at their lowest found, and apart, from runs that aren't among those timed here. For a metal complex that any cycle doses, a whole silane, H2, O2, O3 and N2O, that is only among the forms in which it lands from the gas. Atoms count as bonded within 1.22 times the sum of their covalent radii plus 0.1 Å, and hollows of different stacking aren't told apart.", "search": "The learned potential PET-MAD began 18 scans and 40 guesses with the bonds half made, and refined the lowest, which it also tried at 24 other places. Another learned potential climbed from 32 copies of the lowest tops. DFT tried 2 of the lowest paths, and a lower one may exist. Moves between sites and conformers are taken to be faster than the step. One calculator jumped between all these structures, which is the likely cause of any warning on its trajectory's energy.", "known_errors": ["Against 15 barriers of small molecules on Ru, Rh, Ir and NiAl, derived from measurements (three are those of functionals that match molecular beams, one of them RPBE), the mean absolute error was 0.41 eV (46% of the mean size) in rev-vdW-DF2, 0.50 (55%) in r²SCAN+rVV10, 0.35 (39%) in optB88-vdW and 0.16 (18%) in RPBE. On average rev-vdW-DF2 put the 7 from the gas 0.56 eV (77%) too low, the 5 splittings on the surface 0.29 eV (31%) too low and the 3 recombinations 0.28 eV (22%) too high. In rev-vdW-DF2, 29 differences between them of over 0.2 eV (0.87 on average) were 58% off, and 86% had the right sign. So rev-vdW-DF2 missed our pass mark (0.2 eV and 25%, with differences under 50% off and 85% right in sign). RPBE met it. Trends between faces are barely tested. No measured case had a halogen, a precursor or a large ligand, or was on Mo or a silicide.", "In all 26 whole reactions that were checked against tabulated enthalpies (of metal halides, carbonyls and RuO₄), all four methods put the way from the gaseous precursor to the film too far uphill, by a mean 1.6 to 1.9 eV a molecule (47% to 57% of the mean size). Their spread doesn't show this error, and how it's shared among the steps is unknown.", "A random 162 steps were searched again on PET-MAD alone, about three times as hard and from another seed. In rev-vdW-DF2 its top was over 0.1 eV lower (about 14% of a typical barrier) in 24, and that much higher in 11. Only 10 of the lower ones were converged saddles that lead to the products, and those were at most 0.5 eV lower.", "As a test of the program alone, VASP made r²SCAN+rVV10 single points on the same structures for 1099 steps of smaller fragments without spin. Its barriers differed from our DFT code's by a mean 0.004 eV (0.6% of their mean size), and by at most 0.03."], "outcome": "The top is a saddle that was converged on DFT's forces, with a negative curvature along its mode. DFT relaxations from its two sides gave the structures before and after it. Those could stop at 0.05 eV/Å, so either may be a shelf and no true minimum.", "top_above_the_reactants_eV": {"rev-vdW-DF2": 1.01, "r²SCAN+rVV10": 0.95, "optB88-vdW": 1.06, "RPBE": 1.31, "range": "0.36 eV, 33% of their mean size (0.11 eV without RPBE)"}, "reaction_energy_eV": {"rev-vdW-DF2": -0.63, "r²SCAN+rVV10": -0.96, "optB88-vdW": -0.54, "RPBE": -0.4, "range": "0.56 eV, 89% of their mean size (0.42 eV without RPBE)", "signs": "agree"}, "rates": {"about": "By transition-state theory, at kT/h over the highest in free energy of the top and the two sides, with no tunnelling, diffusion or count of equivalent paths. Where two fragments meet, a constant is per site, and is to be multiplied by both coverages. The adsorbate's atoms vibrate harmonically on a rigid slab, with imaginary modes and those under 50 cm⁻¹ raised to that, which understates the entropy of what is loosely bound.", "°C": [200, 300, 400], "forward": {"rev-vdW-DF2_zero_point_change_to_the_top_eV": -0.18, "rev-vdW-DF2_prefactor_over_the_top_at_300_°C_per_s": "2.8e+12", "log10_rate_constant_per_s": {"rev-vdW-DF2": [3.6, 5.2, 6.3], "r²SCAN+rVV10": [4.2, 5.7, 6.7], "optB88-vdW": [3.1, 4.7, 5.9], "RPBE": [0.4, 2.6, 4.1], "range": [3.8, 3.1, 2.6], "range_without_RPBE": [1.1, 1.0, 0.8]}}, "backward": {"rev-vdW-DF2_zero_point_change_to_the_top_eV": -0.06, "rev-vdW-DF2_prefactor_over_the_top_at_300_°C_per_s": "1.5e+11", "log10_rate_constant_per_s": {"rev-vdW-DF2": [-5.5, -2.7, -0.6], "r²SCAN+rVV10": [-8.5, -5.1, -2.7], "optB88-vdW": [-5.1, -2.3, -0.3], "RPBE": [-6.3, -3.3, -1.2], "range": [3.4, 2.8, 2.4], "range_without_RPBE": [3.4, 2.8, 2.4]}}}, "in_rev-vdW-DF2": {"apart": {"Ni(iPr-dad)2*": "Ni to 1 Ni; N to 1 Ni (×2); C to 3 Ni (×2); C to 1 Ni (×2)", "O*": "O to 3 Ni", "Ni(CH3CH(CH3)NCHCHNC(CH3)CH3)(iPr-dad)*": "Ni to 3 Ni; N to 1 Ni (×3); C to 2 Ni; C to 1 Ni (×3); N to 2 Ni", "OH*": "O to 3 Ni"}, "along_the_path": {"before": {"eV_against_the_top_on_the_structures_mesh": -1.09, "parting_C44–H45_Å": 1.1, "forming_H45–O54_Å": 2.27, "bonded": "Ni to 1 Ni; N to 1 Ni (×2); C to 3 Ni (×2); C to 1 Ni (×2); O to 3 Ni"}, "top": {"eV_against_the_top_on_the_structures_mesh": 0.0, "parting_C44–H45_Å": 1.53, "forming_H45–O54_Å": 1.15, "bonded": "Ni to 1 Ni; N to 1 Ni (×2); C to 3 Ni (×2); C to 1 Ni (×2); O to 3 Ni"}, "after": {"eV_against_the_top_on_the_structures_mesh": -0.37, "parting_C44–H45_Å": 2.62, "forming_H45–O54_Å": 0.97, "bonded": "Ni to 1 Ni; N to 1 Ni (×2); C to 3 Ni (×2); C to 1 Ni (×2); O to 3 Ni"}}, "at_the_top": {"bonds_to_the_slab_Å": {"Ni1–Ni(s)": [2.58], "N12–Ni(s)": [1.93], "C13–Ni(s)": [2.14, 2.17, 2.34], "C15–Ni(s)": [2.17], "N38–Ni(s)": [1.96], "C39–Ni(s)": [2.06, 2.3, 2.33], "C41–Ni(s)": [2.07], "O54–Ni(s)": [1.93, 1.93, 1.96]}, "own_bonds_Å": {"C2–C6": 1.52, "C6–C8": 1.53, "Ni1–N12": 2.0, "C6–N12": 1.5, "N12–C13": 1.43, "C13–C15": 1.44, "Ni1–N17": 1.98, "C15–N17": 1.33, "N17–C18": 1.48, "C18–C20": 1.54, "C18–C24": 1.53, "C28–C32": 1.52, "C32–C34": 1.54, "Ni1–N38": 1.98, "C32–N38": 1.51, "N38–C39": 1.43, "C39–C41": 1.45, "Ni1–N43": 1.97, "C41–N43": 1.36, "N43–C44": 1.39, "C44–C46": 1.51, "C44–C50": 1.52, "H45–O54": 1.15}, "bader_charge_e": -1.23, "bader_charges_e": {"Ni1": 0.81, "C2": 0.0, "C6": 0.32, "C8": 0.01, "N12": -0.94, "C13": 0.12, "C15": 0.44, "N17": -1.05, "C18": 0.34, "C20": 0.02, "C24": 0.0, "C28": -0.0, "C32": 0.31, "C34": 0.02, "N38": -0.94, "C39": 0.13, "C41": 0.34, "N43": -1.07, "C44": 0.28, "C46": -0.01, "C50": 0.03, "O54": -1.01}, "work_function_eV": {"clean": 5.34, "with_it": 3.55}, "d_band_centre_of_the_bonded_atoms_when_clean_eV": -1.46, "moment_of_the_cell_μB": {"clean": 64.57, "with_it": 62.23}, "largest_move_of_a_slab_atom_Å": 0.24, "wavenumbers_cm-1": "1208i 62 68 72 84 94 100 111 121 123 134 140 143 146 159 169 178 203 208 220 231 236 240 242 264 269 274 281 283 288 300 305 312 318 323 325 340 355 368 388 396 398 416 429 447 457 463 495 525 533 556 578 610 630 644 695 703 769 781 794 801 834 848 860 871 890 892 897 907 913 920 922 925 927 954 956 970 1000 1027 1045 1053 1079 1091 1091 1093 1102 1108 1111 1126 1134 1140 1148 1157 1209 1216 1229 1255 1258 1274 1287 1296 1297 1306 1327 1332 1333 1336 1341 1345 1350 1355 1356 1358 1379 1381 1405 1408 1410 1419 1421 1423 1429 1430 1433 1437 1438 1441 1448 1451 1456 1458 2729 2790 2793 2822 2835 2874 2885 2887 2933 2934 2942 2953 2957 2966 2967 2972 2988 2993 2996 2997 2999 3002 3005 3009 3018 3019 3027 3027 3063 3085 3086", "structure_Å": "Ni1 0.00 0.00 2.48; C2 1.59 -4.06 2.98; H3 0.68 -4.61 3.25; H4 2.39 -4.35 3.67; H5 1.91 -4.41 1.97; C6 1.43 -2.54 3.06; H7 2.43 -2.13 2.85; C8 0.97 -2.19 4.49; H9 0.85 -1.11 4.62; H10 0.01 -2.67 4.70; H11 1.71 -2.56 5.22; N12 0.51 -1.89 2.07; C13 -0.67 -2.64 1.77; H14 -0.63 -3.75 1.96; C15 -1.87 -2.03 2.27; H16 -2.75 -2.66 2.44; N17 -1.76 -0.83 2.84; C18 -2.91 -0.45 3.71; H19 -2.90 0.63 3.78; C20 -2.69 -1.07 5.10; H21 -2.80 -2.17 5.04; H22 -3.45 -0.69 5.81; H23 -1.70 -0.86 5.50; C24 -4.29 -0.83 3.19; H25 -5.05 -0.37 3.84; H26 -4.46 -0.45 2.16; H27 -4.49 -1.92 3.18; C28 4.27 0.68 2.95; H29 4.50 1.71 2.66; H30 4.89 0.43 3.83; H31 4.60 0.00 2.13; C32 2.81 0.45 3.29; H33 2.71 -0.60 3.58; C34 2.41 1.30 4.51; H35 1.35 1.16 4.77; H36 3.02 1.00 5.37; H37 2.58 2.37 4.33; N38 1.84 0.65 2.15; C39 1.80 2.04 1.77; H40 2.71 2.63 2.02; C41 0.56 2.69 2.14; H42 0.56 3.77 2.34; N43 -0.34 1.91 2.81; C44 -1.45 2.51 3.40; H45 -2.46 2.04 2.35; C46 -1.64 4.00 3.23; H47 -0.86 4.58 3.75; H48 -1.65 4.32 2.17; H49 -2.61 4.28 3.66; C50 -1.65 2.10 4.85; H51 -1.04 2.79 5.48; H52 -1.29 1.09 5.05; H53 -2.69 2.20 5.18; O54 -2.95 1.84 1.32; Ni(s) -0.49 0.34 -0.03; Ni(s) 0.81 -1.80 0.17; Ni(s) -0.51 -3.94 0.03; Ni(s) -1.75 -1.82 0.11; Ni(s) 2.03 0.31 0.23; Ni(s) 0.73 2.52 0.09; Ni(s) 3.21 2.53 0.02; Ni(s) -2.97 0.34 0.06; Ni(s) -4.25 2.54 0.09; Ni(s) -1.72 2.53 0.01"}}, "notes": ["Ni(iPr-dad)2* is taken as it lands from the gas, with no full bond from its Ni to the slab. A form with one may be much lower, and may be the one in which it lands on another face.", "Whatever has over nine atoms other than H is in a wider cell than the rest. Each energy is taken against its own cell's clean slab."], "doubts": ["Some of these results are doubtful; see the notes after them."], "notes_on_the_results": {"doubts": ["Ni(CH3CH(CH3)NCHCHNC(CH3)CH3)(iPr-dad)* changes the cell's moment by -2.1 μB in rev-vdW-DF2, but by +0.2 in r²SCAN+rVV10, so their magnetic states may differ.", "The top changes the cell's moment by -2.3 μB in rev-vdW-DF2, but by -0.2 in r²SCAN+rVV10, so their magnetic states may differ."]}, "run_times": ["a search for a fragment's poses with the learned potential PET-MAD (153 atoms): 2,166 s on 16 vCPUs (AMD EPYC).", "a search for a step's saddles with the learned potential PET-MAD (154 atoms): 4,196 s on 16 vCPUs (AMD EPYC).", "rev-vdW-DF2 search for a saddle and its ends in our DFT code, with the learned potential PET-MAD choosing the steps (154 atoms): 6,301 s on 16 vCPUs (AMD EPYC).", "rev-vdW-DF2 relaxation of a slab in our DFT code (100 atoms): 535 s on 16 vCPUs (Intel Xeon).", "rev-vdW-DF2 single point on a slab in our DFT code, with a search for lower electronic states, 3 runs (100 to 154 atoms): 339 to 577 s each on 16 vCPUs (AMD EPYC, Intel Xeon).", "r²SCAN+rVV10 single point on a slab in our DFT code, with a search for lower electronic states, 2 runs (100 to 154 atoms): 732 to 2,529 s each on 16 vCPUs (Intel Xeon).", "optB88-vdW single point on a slab in our DFT code, with a search for lower electronic states, 2 runs (100 to 154 atoms): 400 to 526 s each on 16 vCPUs (AMD EPYC, Intel Xeon).", "RPBE single point on a slab in our DFT code, with a search for lower electronic states, 2 runs (100 to 154 atoms): 340 to 389 s each on 16 vCPUs (AMD EPYC, Intel Xeon).", "searches for saddles and their ends with a learned potential, and not DFT (154 atoms): 18 s on one shared H100.", "rev-vdW-DF2 force constants of an adsorbate by finite differences in our DFT code, 9 runs (154 atoms): 1,600 to 5,847 s each on 16 vCPUs (AMD EPYC, Intel Xeon)."]}